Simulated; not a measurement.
{"material": "amorphous Zr₀.₆Hf₀.₄O₂ on monolayer MoS₂", "family": "amorphous insulators on monolayer channels", "design": {"channel": "MoS2", "host": "Zr", "guest": "Hf", "share": 0.4, "nitrogen": 0}, "what": "one periodic stack of amorphous Zr₀.₆Hf₀.₄O₂ and monolayer MoS₂, with two interfaces", "formula": "Hf14Mo12Zr21H8O74S24", "method": "A stack is periodic, with one perfect trigonal prismatic sheet of 12 formula units between the two faces of a film of the insulator. The film was melted and quenched alone by the learned potential PET-MAD, with every mass set to 25 u, and four hydrogens on each face, which extra anions balance (two H₂O in an oxide). Restraints kept it within 21 Å, the anions apart, and each hydrogen on an anion near its face. That potential, with D3's dispersion, laid the sheet on the film and set the stack's height. Then r²SCAN+rVV10 relaxed its atoms for up to about eight steps at Γ, and r²SCAN at one other k-point lined up the sheet and the film's middle by the potentials at their atoms. The insulator's edges are medians over 6 cells of the glass alone, which PET-MAD quenched and r²SCAN relaxed. They are from PBE0 with 1/ε∞ of exact exchange, in one snapshot of PET-MAD's zero-point and 300 K vibrations. The sheet is cut from the 2H crystal, as r²SCAN+rVV10 relaxes that. Its edges are the free sheet's in HSE06, each moved as spin–orbit coupling moves r²SCAN's. The code is our DFT code, but for the crystal, the spin–orbit shifts and the glass's ε∞, which are VASP's.", "check_against_measurements": {"summary": "This method failed its check, against 20 barriers for holes by photoemission on MoS₂ and WS₂ of one or more layers. A change of insulator was 1.31 eV off (root mean square), where 0.5 was allowed and predicting no change gives 1.28. The values were 1.0 eV off, and the worst, one each of TiO₂ and ZnO, 2.5 eV. Three changes of channel on silica were 0.95 eV off, against 0.57. Six conduction edges by internal photoemission were from 0.4 eV too low to 1.4 eV too high. These figures are from before hydrogen was tethered to the anions in the melt. The channel's gap, which the barrier for electrons subtracts, is unchecked, as are the density, the permittivity and the bonds.", "properties": {}}, "caveats": ["The barriers rest on the dipoles of the film's faces, which the potential and the assumed amount of hydrogen set, and the standard errors leave that out. The potential feels no long-range field, and nothing keeps a film unpolarised. So a stack's barriers are for the film's middle, between faces whose own can differ by 2 eV. An insulator that is grown on a sheet may meet it quite differently, and its screening of the sheet's gap isn't included.", "A stack has a gap if r²SCAN gives it over 0.3 eV at its one k-point. The others are averaged in, and the mean is unsound if they are the majority.", "By our own rule, a cell is partly crystallised if its cations' strongest Bragg peak is over half a perfect crystal's. Glassy ones have 0.15 to 0.4 of it, and some lie between.", "The hybrid's gaps of these glasses can miss those of real films by about 2 eV either way. Silica's is 9.9 eV against a measured 8.9 (Afanas'ev and Stesmans, 2000).", "The quick quench leaves defects in some films, such as molecules of water, or silicon with under four anions."], "against_photoemission": "This very pair wasn't compared. In the check's ZrO₂ on monolayer MoS₂, the barrier for holes is 1.51 eV below one group's measured value. In the check's ZrO₂ on multilayer MoS₂, the barrier for holes is 0.23 eV above one group's measured value. Those two groups' measurements conflict by about 1.7 eV, once the calculated change with thickness is allowed for. This design may miss by another amount.", "this_stack": {"electron_barrier_ev": 2.202, "hole_barrier_ev": 1.342, "r2scan_gap_at_one_k_point_ev": 2.103}, "mean_of_all_stacks": {"electron_barrier_ev": 2.034, "hole_barrier_ev": 1.511, "percent_with_a_gap": 100.0}, "partly_crystallised": false, "strongest_bragg_peak_of_the_cations": 0.25, "closest_pair_across_without_hydrogen": {"atoms": "S–O", "angstrom": 2.9}, "hydrogens_on_no_anion": 0, "oxygens_with_two_or_more_hydrogens": 0, "quench_ps": 14.1, "structure_from_learned_potential": {"lattice_angstrom": [[11.0, 0.0, 0.0], [-5.5, 9.526, 0.0], [0.0, 0.0, 23.046]], "sites_fractional": [["Mo", 0.1806, 0.6738, 0.0566], ["S", 0.8483, 0.3431, 0.9908], ["S", 0.8454, 0.3403, 0.1248], ["Mo", 0.3474, 0.0082, 0.0562], ["S", 0.0134, 0.6743, 0.9894], ["S", 0.0155, 0.6756, 0.1237], ["Mo", 0.1797, 0.1741, 0.0573], ["S", 0.8495, 0.8427, 0.9911], ["S", 0.8483, 0.8421, 0.1247], ["Mo", 0.3464, 0.5069, 0.0576], ["S", 0.0138, 0.1748, 0.99], ["S", 0.0135, 0.1741, 0.1251], ["Mo", 0.5139, 0.8402, 0.0567], ["S", 0.18, 0.506, 0.9899], ["S", 0.1803, 0.5083, 0.1249], ["Mo", 0.5129, 0.3403, 0.057], ["S", 0.1807, 0.0087, 0.9893], ["S", 0.1823, 0.0086, 0.1245], ["Mo", 0.6802, 0.6742, 0.0577], ["S", 0.3461, 0.3407, 0.9898], ["S", 0.3459, 0.3406, 0.1243], ["Mo", 0.8483, 0.0092, 0.0574], ["S", 0.512, 0.6721, 0.9904], ["S", 0.5135, 0.6747, 0.1248], ["Mo", 0.68, 0.1738, 0.0562], ["S", 0.347, 0.8402, 0.9892], ["S", 0.3475, 0.8417, 0.1237], ["Mo", 0.8472, 0.5085, 0.0575], ["S", 0.5139, 0.175, 0.9888], ["S", 0.5137, 0.1734, 0.1238], ["Mo", 0.016, 0.8422, 0.0572], ["S", 0.6806, 0.5082, 0.9899], ["S", 0.6798, 0.5075, 0.1249], ["Mo", 0.0137, 0.3403, 0.0578], ["S", 0.682, 0.0064, 0.9886], ["S", 0.6803, 0.0081, 0.1239], ["O", 0.8536, 0.4737, 0.4962], ["O", 0.8114, 0.6537, 0.719], ["O", 0.2339, 0.8961, 0.6142], ["Zr", 0.7578, 0.2753, 0.7901], ["O", 0.4356, 0.275, 0.6998], ["Zr", 0.0556, 0.6222, 0.4687], ["O", 0.4276, 0.6433, 0.379], ["Hf", 0.307, 0.9736, 0.4333], ["O", 0.3657, 0.0095, 0.7066], ["O", 0.0675, 0.0522, 0.2621], ["Hf", 0.0505, 0.1184, 0.7784], ["O", 0.2189, 0.8178, 0.8018], ["O", 0.2841, 0.3884, 0.4245], ["O", 0.2119, 0.8173, 0.4999], ["O", 0.6828, 0.7301, 0.8789], ["O", 0.7922, 0.218, 0.5494], ["O", 0.0894, 0.2656, 0.5667], ["Zr", 0.672, 0.606, 0.8033], ["O", 0.6318, 0.2754, 0.3461], ["Hf", 0.6168, 0.095, 0.5011], ["O", 0.7369, 0.9978, 0.4723], ["Zr", 0.2427, 0.3355, 0.625], ["O", 0.054, 0.8907, 0.7247], ["O", 0.4124, 0.5444, 0.6345], ["O", 0.1549, 0.5883, 0.3039], ["Zr", 0.0305, 0.7112, 0.7641], ["O", 0.2371, 0.1355, 0.7937], ["O", 0.9599, 0.7498, 0.4737], ["Hf", 0.1674, 0.3959, 0.4932], ["O", 0.0367, 0.2779, 0.345], ["Zr", 0.5716, 0.8356, 0.413], ["Zr", 0.8982, 0.0931, 0.5399], ["Zr", 0.7081, 0.9189, 0.8422], ["O", 0.0794, 0.4255, 0.6488], ["O", 0.9522, 0.4866, 0.786], ["O", 0.8559, 0.0924, 0.6277], ["O", 0.1382, 0.513, 0.4262], ["O", 0.9832, 0.0469, 0.3955], ["O", 0.7066, 0.9717, 0.3588], ["O", 0.4953, 0.8757, 0.7149], ["O", 0.3649, 0.7441, 0.6201], ["O", 0.6793, 0.7261, 0.4263], ["O", 0.3485, 0.3941, 0.5281], ["Hf", 0.7043, 0.3849, 0.4216], ["Hf", 0.4301, 0.254, 0.5341], ["O", 0.5433, 0.5362, 0.7292], ["O", 0.6434, 0.1297, 0.6612], ["O", 0.484, 0.1047, 0.5646], ["Zr", 0.5388, 0.7287, 0.5804], ["Zr", 0.4683, 0.2873, 0.3259], ["O", 0.0251, 0.9457, 0.6194], ["O", 0.4724, 0.9421, 0.4423], ["Zr", 0.1343, 0.1516, 0.3354], ["O", 0.8677, 0.2583, 0.7208], ["O", 0.4877, 0.6836, 0.4984], ["Hf", 0.8602, 0.8262, 0.6699], ["O", 0.5144, 0.2014, 0.4632], ["O", 0.8066, 0.2566, 0.8703], ["O", 0.9111, 0.0208, 0.8443], ["O", 0.1777, 0.7947, 0.3896], ["O", 0.2456, 0.0666, 0.4942], ["O", 0.5632, 0.4499, 0.3827], ["O", 0.1521, 0.2021, 0.6924], ["O", 0.1342, 0.5418, 0.5377], ["O", 0.2961, 0.1082, 0.3644], ["Zr", 0.851, 0.2869, 0.6304], ["Zr", 0.1489, 0.6564, 0.6128], ["O", 0.2867, 0.5721, 0.7507], ["Zr", 0.465, 0.6669, 0.7126], ["Hf", 0.6264, 0.4398, 0.6802], ["O", 0.6302, 0.7676, 0.7802], ["O", 0.0794, 0.3027, 0.7929], ["O", 0.7342, 0.691, 0.5932], ["O", 0.6607, 0.8168, 0.6615], ["Zr", 0.2324, 0.4788, 0.3543], ["Zr", 0.4905, 0.5269, 0.4465], ["O", 0.6851, 0.0515, 0.7842], ["O", 0.9395, 0.8015, 0.3482], ["O", 0.296, 0.3469, 0.3138], ["O", 0.2858, 0.1814, 0.602], ["Zr", 0.2161, 0.0493, 0.6749], ["O", 0.9474, 0.9539, 0.5102], ["Zr", 0.8625, 0.1513, 0.3957], ["O", 0.5726, 0.3909, 0.5953], ["O", 0.6713, 0.3927, 0.7611], ["Hf", 0.4476, 0.9646, 0.6289], ["O", 0.8817, 0.6751, 0.8328], ["Zr", 0.8849, 0.846, 0.4239], ["O", 0.519, 0.1498, 0.8105], ["Zr", 0.4188, 0.9449, 0.7825], ["O", 0.9642, 0.6358, 0.2504], ["O", 0.0993, 0.645, 0.6977], ["O", 0.6154, 0.4642, 0.491], ["O", 0.5817, 0.9304, 0.5692], ["O", 0.9893, 0.2312, 0.4694], ["Hf", 0.7194, 0.012, 0.6993], ["Zr", 0.0901, 0.8948, 0.542], ["Hf", 0.4403, 0.2717, 0.7873], ["O", 0.9008, 0.5344, 0.389], ["O", 0.5186, 0.4379, 0.8394], ["O", 0.8028, 0.4451, 0.6342], ["Hf", 0.0186, 0.6794, 0.3329], ["O", 0.4944, 0.8803, 0.8577], ["Hf", 0.08, 0.4448, 0.7392], ["O", 0.4859, 0.2996, 0.241], ["O", 0.7498, 0.2272, 0.4343], ["O", 0.8785, 0.9805, 0.727], ["Hf", 0.7712, 0.5388, 0.5588], ["O", 0.9918, 0.6802, 0.5769], ["H", 0.1226, 0.5586, 0.2647], ["H", 0.8865, 0.6337, 0.2307], ["H", 0.4257, 0.3167, 0.2162], ["H", 0.9981, 0.9538, 0.2612], ["H", 0.4291, 0.8205, 0.8869], ["H", 0.9031, 0.6634, 0.8723], ["H", 0.7344, 0.7322, 0.9132], ["H", 0.9038, 0.2962, 0.8809]]}, "structure_after_r2scan": {"lattice_angstrom": [[11.0, 0.0, 0.0], [-5.5, 9.526, 0.0], [0.0, 0.0, 23.046]], "sites_fractional": [["Mo", 0.2059, 0.6704, 0.0553], ["S", 0.8744, 0.34, 0.9879], ["S", 0.8718, 0.3372, 0.1229], ["Mo", 0.3738, 0.0057, 0.0549], ["S", 0.0401, 0.6714, 0.9874], ["S", 0.0408, 0.6716, 0.1228], ["Mo", 0.2053, 0.1704, 0.055], ["S", 0.8751, 0.8378, 0.9889], ["S", 0.8739, 0.8384, 0.1233], ["Mo", 0.3719, 0.5042, 0.0557], ["S", 0.0394, 0.1717, 0.9872], ["S", 0.0394, 0.171, 0.1231], ["Mo", 0.5397, 0.837, 0.0552], ["S", 0.206, 0.504, 0.9875], ["S", 0.2053, 0.5042, 0.1237], ["Mo", 0.5399, 0.3376, 0.0549], ["S", 0.2067, 0.0047, 0.9871], ["S", 0.2077, 0.0054, 0.1232], ["Mo", 0.7057, 0.6707, 0.0557], ["S", 0.3723, 0.3378, 0.9873], ["S", 0.372, 0.3369, 0.1219], ["Mo", 0.8735, 0.0051, 0.0551], ["S", 0.5372, 0.6685, 0.9885], ["S", 0.5392, 0.6711, 0.1236], ["Mo", 0.706, 0.1711, 0.0542], ["S", 0.3721, 0.8369, 0.9881], ["S", 0.3732, 0.8384, 0.1228], ["Mo", 0.8732, 0.5055, 0.0555], ["S", 0.5397, 0.1717, 0.9865], ["S", 0.5407, 0.1716, 0.1226], ["Mo", 0.0417, 0.8383, 0.0555], ["S", 0.7067, 0.5055, 0.9873], ["S", 0.7058, 0.5039, 0.1233], ["Mo", 0.0396, 0.3377, 0.0555], ["S", 0.7063, 0.0026, 0.9864], ["S", 0.7064, 0.0051, 0.1223], ["O", 0.852, 0.4675, 0.4955], ["O", 0.8042, 0.6654, 0.7328], ["O", 0.2172, 0.8889, 0.6171], ["Zr", 0.7373, 0.2778, 0.7872], ["O", 0.4054, 0.3076, 0.6893], ["Zr", 0.0538, 0.6221, 0.4704], ["O", 0.4246, 0.6437, 0.3799], ["Hf", 0.3002, 0.968, 0.4326], ["O", 0.3655, 0.0322, 0.7045], ["O", 0.0644, 0.0466, 0.2638], ["Hf", 0.0469, 0.1228, 0.7761], ["O", 0.215, 0.8307, 0.8025], ["O", 0.2822, 0.3896, 0.4278], ["O", 0.2103, 0.8211, 0.4994], ["O", 0.6927, 0.7729, 0.8811], ["O", 0.7847, 0.2145, 0.5497], ["O", 0.0876, 0.2689, 0.5718], ["Zr", 0.672, 0.6361, 0.8094], ["O", 0.6289, 0.275, 0.3458], ["Hf", 0.6112, 0.094, 0.5015], ["O", 0.7311, 0.9968, 0.4744], ["Zr", 0.2551, 0.3298, 0.6285], ["O", 0.0415, 0.9009, 0.7323], ["O", 0.413, 0.5458, 0.6389], ["O", 0.1493, 0.5843, 0.3053], ["Zr", 0.0198, 0.7205, 0.7718], ["O", 0.2425, 0.1587, 0.789], ["O", 0.9578, 0.7506, 0.473], ["Hf", 0.165, 0.3964, 0.498], ["O", 0.0334, 0.2767, 0.3474], ["Zr", 0.5695, 0.8373, 0.4136], ["Zr", 0.8988, 0.0972, 0.543], ["Zr", 0.7105, 0.9605, 0.8424], ["O", 0.057, 0.4345, 0.6508], ["O", 0.9274, 0.4798, 0.7931], ["O", 0.8458, 0.0902, 0.6285], ["O", 0.1355, 0.5119, 0.4285], ["O", 0.984, 0.0482, 0.3983], ["O", 0.708, 0.9722, 0.3601], ["O", 0.4734, 0.8734, 0.7108], ["O", 0.3425, 0.736, 0.619], ["O", 0.6757, 0.7274, 0.4269], ["O", 0.3446, 0.3922, 0.5327], ["Hf", 0.7014, 0.385, 0.4214], ["Hf", 0.4155, 0.2427, 0.5322], ["O", 0.5333, 0.5377, 0.7391], ["O", 0.6311, 0.1264, 0.6579], ["O", 0.4657, 0.0932, 0.5612], ["Zr", 0.5077, 0.7256, 0.5818], ["Zr", 0.465, 0.2853, 0.3256], ["O", 0.005, 0.9256, 0.6222], ["O", 0.4693, 0.9436, 0.4409], ["Zr", 0.1308, 0.1494, 0.3368], ["O", 0.853, 0.2633, 0.7217], ["O", 0.4796, 0.6813, 0.4989], ["Hf", 0.8472, 0.8248, 0.6767], ["O", 0.5132, 0.2065, 0.4634], ["O", 0.7736, 0.1929, 0.8653], ["O", 0.9109, 0.0319, 0.8435], ["O", 0.1736, 0.7906, 0.3889], ["O", 0.2342, 0.0639, 0.49], ["O", 0.5577, 0.4476, 0.3825], ["O", 0.1278, 0.186, 0.6883], ["O", 0.1312, 0.5436, 0.5391], ["O", 0.2926, 0.1061, 0.3635], ["Zr", 0.8353, 0.2849, 0.6313], ["Zr", 0.1261, 0.6434, 0.6173], ["O", 0.2686, 0.5718, 0.7487], ["Zr", 0.4535, 0.6681, 0.7176], ["Hf", 0.6167, 0.4647, 0.671], ["O", 0.6109, 0.7818, 0.7824], ["O", 0.0733, 0.3063, 0.7888], ["O", 0.7276, 0.6534, 0.6156], ["O", 0.6467, 0.8108, 0.6595], ["Zr", 0.2279, 0.4776, 0.3571], ["Zr", 0.49, 0.5293, 0.4464], ["O", 0.6563, 0.0548, 0.7766], ["O", 0.936, 0.8004, 0.3492], ["O", 0.2923, 0.3453, 0.3161], ["O", 0.2657, 0.1592, 0.5984], ["Zr", 0.1962, 0.0398, 0.6749], ["O", 0.9378, 0.9485, 0.5137], ["Zr", 0.8609, 0.1516, 0.3986], ["O", 0.5627, 0.3759, 0.5909], ["O", 0.65, 0.3713, 0.7398], ["Hf", 0.4303, 0.962, 0.6287], ["O", 0.877, 0.6856, 0.8436], ["Zr", 0.8817, 0.8463, 0.4248], ["O", 0.5091, 0.1686, 0.8078], ["Zr", 0.4149, 0.9629, 0.7806], ["O", 0.9602, 0.6348, 0.2501], ["O", 0.0773, 0.6491, 0.7041], ["O", 0.6211, 0.4776, 0.4898], ["O", 0.5653, 0.9279, 0.5707], ["O", 0.9877, 0.2324, 0.4721], ["Hf", 0.7005, 0.0045, 0.6955], ["Zr", 0.0866, 0.8959, 0.543], ["Hf", 0.4436, 0.3025, 0.778], ["O", 0.896, 0.5329, 0.3886], ["O", 0.5434, 0.4501, 0.8405], ["O", 0.7959, 0.446, 0.6317], ["Hf", 0.0134, 0.6769, 0.3333], ["O", 0.4891, 0.9054, 0.858], ["Hf", 0.058, 0.4475, 0.7408], ["O", 0.4867, 0.3045, 0.2403], ["O", 0.7443, 0.2253, 0.4341], ["O", 0.8585, 0.9828, 0.7301], ["Hf", 0.7673, 0.5323, 0.5568], ["O", 0.9876, 0.6764, 0.5717], ["H", 0.1147, 0.5524, 0.2665], ["H", 0.8802, 0.6256, 0.2295], ["H", 0.424, 0.3239, 0.2181], ["H", 0.9958, 0.9476, 0.2648], ["H", 0.4239, 0.8496, 0.888], ["H", 0.8828, 0.6334, 0.8761], ["H", 0.7727, 0.7924, 0.9054], ["H", 0.8603, 0.2515, 0.886]]}, "definitions": "The barrier for holes is the channel's valence edge less the insulator's, and that for electrons is the insulator's conduction edge less the channel's. By our own rule, the glass's valence edge passes over one filled level for every 20 anions, which in oxides usually puts it 0.2 to 0.7 eV under the highest, and with nitrogen can put it further. Its conduction edge passes over up to as many empty levels that are spread over fewer than ten atoms.", "run_times": ["r²SCAN and HSE06 on the channel in our DFT code, 2 runs (3 to 12 atoms): 8 to 30 s each on 16 vCPUs (AMD EPYC, Intel Xeon).", "melt, quench and vibrations of the glass with PET-MAD, 6 runs (99 atoms): 1,718 to 1,877 s each on 4 vCPUs (AMD EPYC).", "r²SCAN relaxation of the glass in our DFT code, 6 runs (99 atoms): 141 to 843 s each on 16 vCPUs (AMD EPYC, Intel Xeon).", "levels of the glass in our DFT code, once with HSE06 and twice with dielectric-dependent PBE0, 6 runs (99 atoms): 269 to 452 s each on 16 vCPUs (AMD EPYC).", "melt and quench of the film with PET-MAD, 16 runs (117 atoms): 1,356 to 2,166 s each on 4 vCPUs (AMD EPYC).", "relaxation of the sheet on the film with PET-MAD and D3, 16 runs (153 atoms): 486 to 615 s each on 4 vCPUs (AMD EPYC).", "r²SCAN+rVV10 relaxation of the stack in our DFT code, 16 runs (153 atoms): 66 to 171 s each on 16 vCPUs (AMD EPYC, Intel Xeon)."]}